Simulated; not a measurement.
{"formula": "Pt8Ga2As", "space_group": "P4/mmm", "property": "plasma frequency and Fermi velocity", "method": {"name": "r²SCAN", "program": "The DFT code and BoltzTraP2 26.3.1", "known_error": "In our tests on 28 metals, its plasma frequencies missed the measured ones by 13% in the median and were mostly too high, most of all in the magnets Fe and FeSn, at 1.7 and 2.6 times the measured."}, "notes": ["BoltzTraP2 interpolated the bands from 315 irreducible k-points. The sums over the Fermi surface are at 300 K, without spin–orbit coupling. The plasma frequency is Drude's, unscreened. All electrons are taken to have one mean free path λ, which isn't calculated. Correlations that make electrons heavier are left out."], "values": {"plasma_frequency_eV": 2.7, "rms_fermi_velocity_1e5_m_per_s": 2.97, "resistivity_times_mean_free_path_1e-16_ohm_m2": 23.4, "lowest_plasma_frequency_eV": 2.65, "highest_plasma_frequency_eV": 2.8, "resistivity_times_mean_free_path_along_best_axis_1e-16_ohm_m2": 22.0, "resistivity_times_mean_free_path_along_worst_axis_1e-16_ohm_m2": 24.1}, "structure": {"cell": {"a": 3.933, "c": 10.987}, "sites": [["Pt", "2e", 0, 0.5, 0.5], ["Pt", "2g", 0, 0, 0.3236], ["Pt", "4i", 0, 0.5, 0.1456], ["Ga", "2h", 0.5, 0.5, 0.3239], ["As", "1a", 0, 0, 0]], "relaxed_in": "r²SCAN", "starting_structure": "a calculated one, made by putting other elements into a structure from the Materials Project or the Crystallography Open Database and relaxing it with the learned potential PET-OMat"}, "ground_state": {"method": "r²SCAN", "program": "dft", "energy_above_hull_meV_per_atom": 21, "magnetic_order": "none"}, "notes_on_the_results": {"notes": ["The plasma frequency is 2.65 eV in the ab plane and 2.80 along c, with a root mean square of 2.70. On their own k-mesh, these sums have 0.49 states per eV and atom at the Fermi level.", "The resistivity times λ is 24.1 × 10⁻¹⁶ Ω m² in the ab plane and 22.0 along c, with a harmonic mean of 23.4."]}, "run_times": {"this_property": ["r²SCAN single point with band energies (11 atoms, 256 k-points, bands at 56 k-points): 18 s on 4 vCPUs (AMD EPYC).", "r²SCAN single point with band energies, 4 runs (11 atoms, 256 k-points): from 8 s (bands at 126 k-points) to 21 s (bands at 320 k-points) on 16 vCPUs (AMD EPYC), summing to 62 s.", "BoltzTraP2, band interpolation and Boltzmann transport, 3 runs (11 atoms, 9 bands): from 4 s (56 irreducible k-points) to 4 s (315 irreducible k-points) on 4 vCPUs (Intel Xeon), summing to 12 s.", "Together these used 19 vCPU-minutes."]}}